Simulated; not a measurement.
{"material": "amorphous SiO₂/largely crystalline HfO₂ with an oxide layer of 75% Ca and 25% Nb", "family": "dipole layers between amorphous silica and largely crystalline hafnia", "design": {"dopant": "Nb", "codopant": "Ca", "share": 75}, "added_cations_1e14_per_cm2": {"Ca": 5.44, "Nb": 1.81}, "method": "Learned potentials made this structure. NEP89 quenched the two films, and PET-MAD relaxed them, and then, with every mass set to 25 u, melted the middle of the stack at 5000 K, held it at 3200 K for 4.5 ps, cooled it to 1400 K in 9 ps and then to 100 K, and relaxed it. r²SCAN at 500 eV (PAW, Γ point, dipole correction) then relaxed it for up to 12 steps, towards 0.12 eV/Å. Atoms tagged 0 stayed where the potentials put them, and those tagged 2 moved as one body. The undoped stacks' and crystalline oxides' values were calculated beforehand in the DFT code, with the same PAW files. A threshold shift is the vacuum step of a blank, which is the same stack with a layer of HfO₂, less this stack's.", "check_against_measurements": "This method missed its check: for six elements, differences between mean shifts were 0.32 V off, where 0.25 was allowed and predicting no change gives 0.44. That supports a large change's direction, and not its size. The other quantities are unchecked. No measured shift was compared for Ca. No measured shift was compared for Nb.", "limits": "There is no silicon channel, gate metal or fixed charge, and the layer was put at the interface by hand. The potentials have no explicit long-range electrostatics. PET-MAD's energies favour large dipoles more than r²SCAN's do, so it probably exaggerates differences between layers. The slab's free faces can set its gap. The melt's height is fixed by an assumed volume for each oxide, which the added thickness mostly repeats.", "note": "This is one small glass. Its step scatters from glass to glass by 0.6 to 1.2 V, depending on the layer, so only the mean of many is a prediction. A state's shares are as the DFT code divides it among the atoms, and another division would give other shares.", "zero_of_the_shifts": "The blank only adds HfO₂ to HfO₂, which should shift nothing, yet its vacuum step lies 0.26 ± 0.05 V from that of the stack with no layer, for an unknown cause. So the zero of these shifts is unsure by about that much, and those from the blank were mostly more negative than the measured ones.", "threshold_shift_of_all_cells_V": {"mean": -0.777, "standard_error": 0.077, "cells": 128, "mean_from_the_stack_with_no_layer": -0.513}, "r2SCAN": {"vacuum_step_hafnia_less_silica_eV": -0.296, "slab_gap_eV": 3.912, "highest_filled_state_shares": {"O": 0.93, "Si": 0.0, "Hf": 0.05, "Ca": 0.01, "Nb": 0.0}, "lowest_empty_state_shares": {"O": 0.35, "Si": 0.01, "Hf": 0.01, "Ca": 0.02, "Nb": 0.61}, "threshold_shift_V": -1.481, "largest_force_left_eV_per_angstrom": 0.109, "dopants": {"Ca": {"effective_coordination_number": 4.85, "oxygen_bond_angstrom": 2.314, "share_of_its_oxygens_on_Si": 0.43, "share_of_its_oxygens_on_Hf": 0.48}, "Nb": {"effective_coordination_number": 4.23, "oxygen_bond_angstrom": 1.895, "share_of_its_oxygens_on_Si": 0.5, "share_of_its_oxygens_on_Hf": 0.2}}, "Si_O_Si_bridges": 41, "oxygens_on_one_Si": 14, "O_O_bonds": 0}, "structure_from_the_learned_potentials": {"cell_angstrom": [10.5, 10.5, 29.0], "elements": "O O Si O Si Si Si O O O O Si O O O O O O O Si O Si O Si O Si Si O O Si O Si O O O O O Si O O Si O Si Si O O Si O O O O Si Si O O O Si O Si O O O O O O O O Si O Si Si O O O O O Hf O O Hf Hf Hf O O Hf O O O O O Hf O O Hf Hf Hf Hf O O O O O Hf O Hf O O O Hf O O O O O O O Hf Hf Hf Hf Hf O Hf Hf O O O O O O Hf O O Hf O O O Hf O O Hf O O O Ca O O Nb Ca O Ca O O O Nb O O Ca O O O Ca Ca", "tags": "1010111001001001011010101001001001000011101110100000010011100111011000101121211111112112222112121211112112212112222211111121211111112111122111111111111111111111111", "positions_angstrom": [[3.629, 1.158, 9.806], [4.858, 1.587, 7.51], [4.121, 8.036, 9.875], [4.294, 5.002, 6.589], [7.984, 2.508, 14.291], [3.242, 0.116, 11.005], [10.11, 5.97, 16.031], [9.667, 4.363, 5.993], [8.791, 8.791, 8.136], [1.807, 0.613, 11.551], [9.619, 6.216, 7.656], [8.195, 3.984, 6.614], [4.697, 6.67, 10.596], [8.882, 0.385, 5.042], [7.023, 5.058, 6.258], [7.918, 2.344, 10.447], [2.601, 3.229, 5.777], [2.926, 9.005, 10.499], [7.155, 7.425, 10.535], [2.325, 1.642, 5.878], [0.322, 7.383, 15.648], [7.65, 1.052, 5.888], [8.865, 5.915, 14.9], [9.894, 7.629, 8.393], [6.266, 8.915, 12.676], [5.708, 5.776, 6.846], [1.197, 8.036, 6.117], [1.166, 5.031, 11.463], [0.794, 8.129, 7.714], [0.125, 5.529, 6.563], [5.33, 9.122, 10.031], [8.999, 10.402, 8.142], [2.305, 1.253, 7.481], [6.965, 5.87, 13.167], [0.942, 1.291, 5.135], [7.701, 0.554, 7.44], [5.988, 5.991, 8.433], [3.509, 1.893, 8.388], [7.495, 10.166, 10.836], [9.44, 6.133, 12.335], [6.181, 6.181, 10.034], [0.524, 9.231, 5.264], [6.559, 8.873, 11.078], [1.54, 7.832, 14.611], [8.51, 3.718, 13.274], [8.339, 3.732, 8.211], [8.439, 5.353, 13.39], [3.242, 3.494, 8.397], [4.696, 9.592, 6.954], [5.389, 7.23, 6.184], [7.774, 2.646, 5.835], [4.857, 0.524, 6.252], [4.173, 8.086, 6.861], [9.528, 4.437, 10.325], [3.883, 7.493, 8.355], [3.593, 0.827, 5.269], [8.103, 3.828, 9.817], [1.129, 9.118, 13.712], [10.303, 5.736, 11.008], [1.544, 5.079, 7.223], [6.196, 0.616, 5.354], [9.577, 0.9, 12.044], [3.892, 4.549, 12.681], [10.218, 7.142, 10.001], [0.556, 6.672, 5.496], [9.48, 0.445, 9.57], [3.222, 4.746, 15.226], [10.387, 0.167, 5.622], [2.803, 8.039, 6.001], [2.924, 4.26, 6.992], [8.539, 0.893, 10.853], [10.269, 0.291, 7.232], [5.031, 2.772, 20.671], [8.475, 0.998, 21.133], [6.089, 4.524, 22.134], [2.35, 9.636, 17.672], [1.814, 6.27, 23.111], [5.055, 6.275, 20.684], [0.316, 4.605, 19.732], [1.544, 6.234, 19.531], [6.419, 6.501, 17.525], [0.247, 2.642, 16.201], [2.002, 6.294, 17.604], [8.491, 8.112, 21.131], [9.499, 1.021, 22.889], [7.225, 4.574, 17.673], [0.419, 1.135, 19.867], [6.087, 1.023, 22.142], [8.285, 2.771, 23.236], [3.144, 8.022, 23.073], [6.977, 6.276, 21.516], [1.747, 6.574, 13.601], [2.965, 7.937, 19.48], [1.814, 9.767, 23.115], [4.073, 8.03, 21.23], [6.978, 2.772, 21.517], [1.459, 2.834, 19.506], [8.283, 6.265, 23.232], [7.852, 8.086, 17.302], [9.839, 2.782, 18.11], [0.367, 7.839, 19.692], [7.687, 6.364, 19.496], [9.501, 4.522, 22.876], [9.296, 1.971, 15.0], [6.557, 2.619, 17.393], [3.14, 1.019, 23.062], [0.063, 2.763, 22.173], [4.513, 6.066, 17.834], [6.978, 9.773, 21.52], [8.461, 4.49, 21.101], [9.992, 9.813, 18.511], [8.283, 9.767, 23.242], [0.062, 6.269, 22.176], [0.061, 9.767, 22.184], [6.087, 8.023, 22.143], [0.774, 4.516, 23.949], [4.084, 4.514, 21.226], [4.023, 1.021, 21.155], [6.686, 9.885, 17.351], [8.803, 4.516, 19.008], [3.256, 4.603, 17.248], [6.076, 6.429, 15.67], [9.499, 8.022, 22.885], [8.942, 8.13, 19.056], [3.142, 4.523, 23.061], [1.914, 3.068, 17.578], [2.885, 1.113, 19.425], [2.511, 9.753, 21.248], [0.427, 4.607, 15.708], [4.706, 3.271, 17.11], [3.377, 7.906, 17.398], [5.013, 9.772, 20.693], [0.774, 1.022, 23.958], [9.002, 1.016, 19.093], [7.977, 1.013, 17.308], [5.288, 8.459, 17.681], [2.59, 6.24, 21.302], [1.813, 2.768, 23.109], [0.773, 8.016, 23.956], [7.545, 9.774, 19.398], [1.459, 9.814, 19.389], [2.972, 4.499, 19.435], [7.553, 2.718, 19.421], [2.548, 2.822, 21.286], [0.373, 9.403, 11.693], [7.034, 1.442, 13.41], [1.444, 1.219, 15.858], [2.338, 4.734, 13.497], [2.195, 0.697, 13.917], [6.899, 3.049, 15.376], [7.273, 7.739, 14.475], [2.906, 8.073, 15.457], [9.599, 5.973, 17.603], [5.486, 0.885, 17.782], [5.671, 0.162, 13.756], [6.902, 4.761, 10.391], [4.363, 0.837, 14.793], [3.362, 1.173, 17.115], [1.531, 3.012, 13.505], [4.309, 0.19, 12.223], [6.5, 9.779, 15.235], [5.432, 4.713, 14.41], [0.527, 2.672, 11.605]]}, "structure_after_r2SCAN": {"cell_angstrom": [10.5, 10.5, 29.0], "elements": "O O Si O Si Si Si O O O O Si O O O O O O O Si O Si O Si O Si Si O O Si O Si O O O O O Si O O Si O Si Si O O Si O O O O Si Si O O O Si O Si O O O O O O O O Si O Si Si O O O O O Hf O O Hf Hf Hf O O Hf O O O O O Hf O O Hf Hf Hf Hf O O O O O Hf O Hf O O O Hf O O O O O O O Hf Hf Hf Hf Hf O Hf Hf O O O O O O Hf O O Hf O O O Hf O O Hf O O O Ca O O Nb Ca O Ca O O O Nb O O Ca O O O Ca Ca", "tags": "1010111001001001011010101001001001000011101110100000010011100111011000101121211111112112222112121211112112212112222211111121211111112111122111111111111111111111111", "positions_angstrom": [[3.623, 1.152, 9.787], [4.858, 1.587, 7.51], [4.058, 8.069, 9.868], [4.294, 5.002, 6.589], [7.707, 2.738, 14.126], [3.088, 0.12, 10.931], [9.894, 6.178, 15.845], [9.667, 4.363, 5.993], [8.791, 8.791, 8.136], [1.641, 0.672, 11.363], [9.619, 6.216, 7.656], [8.195, 3.984, 6.614], [4.657, 6.718, 10.594], [8.882, 0.385, 5.042], [7.023, 5.058, 6.258], [7.83, 2.392, 10.39], [2.601, 3.229, 5.777], [2.816, 9.012, 10.422], [7.1, 7.516, 10.469], [2.325, 1.642, 5.878], [0.084, 7.581, 15.396], [7.65, 1.052, 5.888], [8.617, 6.085, 14.769], [9.894, 7.629, 8.393], [6.199, 9.091, 12.608], [5.708, 5.776, 6.846], [1.197, 8.036, 6.117], [1.086, 5.124, 11.368], [0.794, 8.129, 7.714], [0.125, 5.529, 6.563], [5.237, 9.181, 10.005], [8.999, 10.402, 8.142], [2.305, 1.253, 7.481], [6.775, 6.179, 13.01], [0.942, 1.291, 5.135], [7.701, 0.554, 7.44], [5.988, 5.991, 8.433], [3.509, 1.893, 8.388], [7.444, 10.213, 10.702], [9.314, 6.251, 12.246], [6.141, 6.239, 10.037], [0.524, 9.231, 5.264], [6.488, 8.956, 11.028], [1.333, 8.02, 14.399], [8.211, 3.937, 13.101], [8.339, 3.732, 8.211], [8.206, 5.565, 13.256], [3.242, 3.494, 8.397], [4.696, 9.592, 6.954], [5.389, 7.23, 6.184], [7.774, 2.646, 5.835], [4.857, 0.524, 6.252], [4.173, 8.086, 6.861], [9.457, 4.502, 10.296], [3.883, 7.493, 8.355], [3.593, 0.827, 5.269], [8.037, 3.881, 9.803], [0.912, 9.323, 13.544], [10.208, 5.814, 10.974], [1.544, 5.079, 7.223], [6.196, 0.616, 5.354], [9.467, 0.988, 12.012], [3.747, 4.729, 12.534], [10.18, 7.206, 9.983], [0.556, 6.672, 5.496], [9.461, 0.498, 9.556], [2.979, 5.081, 15.04], [10.387, 0.167, 5.622], [2.803, 8.039, 6.001], [2.924, 4.26, 6.992], [8.457, 0.956, 10.807], [10.269, 0.291, 7.232], [4.699, 3.128, 20.478], [8.129, 1.343, 20.953], [5.741, 4.879, 21.951], [2.054, 9.959, 17.477], [1.466, 6.625, 22.928], [4.727, 6.631, 20.478], [0.008, 4.927, 19.577], [1.233, 6.555, 19.341], [6.115, 6.829, 17.394], [-0.022, 2.896, 16.029], [1.691, 6.616, 17.41], [8.14, 8.461, 20.954], [9.151, 1.377, 22.705], [6.912, 4.894, 17.51], [0.104, 1.479, 19.698], [5.739, 1.378, 21.958], [7.937, 3.126, 23.052], [2.796, 8.377, 22.889], [6.629, 6.631, 21.332], [1.57, 6.796, 13.356], [2.633, 8.276, 19.29], [1.466, 10.122, 22.931], [3.732, 8.385, 21.056], [6.63, 3.128, 21.333], [1.16, 3.165, 19.331], [7.935, 6.621, 23.048], [7.58, 8.405, 17.133], [9.528, 3.107, 17.921], [0.038, 8.152, 19.5], [7.388, 6.713, 19.303], [9.153, 4.877, 22.692], [9.028, 2.218, 14.831], [6.257, 2.941, 17.221], [2.792, 1.375, 22.878], [-0.285, 3.119, 21.989], [4.201, 6.387, 17.618], [6.63, 10.129, 21.336], [8.11, 4.842, 20.915], [9.688, 10.157, 18.344], [7.935, 10.123, 23.058], [-0.286, 6.624, 21.992], [-0.287, 10.123, 22.001], [5.739, 8.379, 21.959], [0.426, 4.872, 23.765], [3.748, 4.872, 21.054], [3.689, 1.376, 20.984], [6.384, 10.206, 17.229], [8.5, 4.833, 18.827], [2.951, 4.918, 17.059], [5.86, 6.754, 15.526], [9.151, 8.377, 22.701], [8.629, 8.484, 18.904], [2.794, 4.879, 22.877], [1.62, 3.37, 17.395], [2.57, 1.447, 19.236], [2.176, 10.099, 21.063], [0.228, 4.833, 15.475], [4.416, 3.6, 16.901], [3.083, 8.223, 17.229], [4.677, 10.125, 20.505], [0.426, 1.377, 23.774], [8.694, 1.362, 18.931], [7.672, 1.335, 17.138], [4.994, 8.774, 17.541], [2.261, 6.589, 21.12], [1.465, 3.124, 22.926], [0.425, 8.371, 23.773], [7.231, 10.115, 19.224], [1.157, 10.144, 19.189], [2.66, 4.839, 19.239], [7.245, 3.046, 19.242], [2.227, 3.171, 21.107], [0.193, 9.477, 11.542], [6.809, 1.64, 13.244], [1.183, 1.494, 15.674], [2.168, 4.92, 13.296], [1.979, 0.856, 13.79], [6.628, 3.311, 15.196], [7.192, 8.012, 14.456], [2.67, 8.32, 15.267], [9.354, 6.191, 17.39], [5.189, 1.211, 17.622], [5.456, 0.359, 13.657], [6.851, 4.814, 10.394], [4.165, 1.122, 14.646], [3.083, 1.509, 16.958], [1.397, 3.174, 13.326], [4.074, 0.178, 12.197], [6.259, 10.016, 15.129], [5.216, 5.043, 14.287], [0.437, 2.739, 11.45]]}, "run_times": ["melt and quench of 2 cells with the learned potential PET-MAD, 64 runs (163 atoms): 3,437 to 7,328 s each on 4 vCPUs (AMD EPYC).", "r²SCAN relaxation, 128 runs (163 atoms): 124 to 927 s each on 16 vCPUs (AMD EPYC, Intel Xeon).", "HSE06 single point, 4 runs (163 atoms): 582 to 1,084 s each on 16 vCPUs (AMD EPYC, Intel Xeon)."]}